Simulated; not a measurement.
{"formula": "Na2LiCe3S6", "space_group": "C2/m", "property": "band gap", "method": {"name": "HSE06, without phonons or spin–orbit coupling", "program": "dft", "known_error": "We have no test on such magnets, and in our tests on 44 magnetic insulators of 3d metals HSE06 missed the measured gap by 0.7 eV on average."}, "notes": ["The least direct gap is taken within one spin.", "Coordinates of k are in the reciprocal axes of the conventional cell.", "The remaining notes are on the crystal's structure and ground state.", "r²SCAN leaves the 4f electron of trivalent Ce at the Fermi level, which can make an insulator a metal. A partly filled 4f shell has several states in r²SCAN, and a calculation can end in one that is up to 0.1 eV per atom above the lowest.", "r²SCAN can choose the wrong magnetic order, or give one to a crystal that really has none."], "caution": "The crystal's structure or ground state is in some doubt; see the notes after the results.", "structure": {"cell": {"a": 7.193, "b": 12.457, "c": 6.91, "beta": 110.31}, "sites": [["Na", "4g", 0, 0.3335, 0], ["Li", "2a", 0, 0, 0], ["Ce", "2d", 0, 0.5, 0.5], ["Ce", "4h", 0, 0.1669, 0.5], ["S", "4i", 0.2427, 0, 0.741], ["S", "8j", 0.2492, 0.3354, 0.7412]], "relaxed_in": "r²SCAN", "starting_structure": "a calculated one from the Alexandria database"}, "values": {"band_gap_eV": 2.84, "gap_type": "indirect, but nearly direct", "valence_top_at": "zone-boundary point k = (0, 0, 0.5)", "conduction_bottom_at": "zone-boundary point k = (0.5, 0.5, −0.5)", "least_direct_gap_eV": 2.86, "least_direct_gap_at": "zone-boundary point k = (0.5, 0.5, −0.5)"}, "ground_state": {"method": "r²SCAN", "program": "dft", "energy_above_hull_meV_per_atom": 19, "band_gap_eV": 0.78, "magnetic_order": "ferromagnetic", "kind_of_order_is_decided_in_this_method": false}, "notes_on_the_results": {"notes": ["Both edges belong to the majority spin.", "The remaining notes are on the crystal's structure and ground state.", "The magnetic order is undecided, since the lowest states are too close to rank with confidence.", "The gap depends on the order: in r²SCAN and on the same k-points, another state, with opposed spins and no net moment, has a gap that is 0.08 eV wider."]}, "run_times": {"this_property": ["HSE06 single point with band energies (12 atoms, 3×3×3 k-mesh, bands at 6 k-points, spin-polarised): 3.6 min on 16 vCPUs (Intel Xeon)."]}}